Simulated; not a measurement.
{"formula": "CaBi2PdO6", "space_group": "R3", "property": "relaxed structure and formation energy", "method": {"name": "r²SCAN", "program": "dft", "known_error": "On oxides and halides in our tests, it missed measured formation enthalpies by 0.07 eV per atom and volumes by 1% on average. Its competing phases and elements may have used any of our builds. Put on one zero, their energies agreed within 0.13 meV per atom in nine of ten, but about one magnetic run in fifty ended in another state."}, "notes": ["A learned potential took the relaxation's first steps, and DFT finished it. No distortion of lower symmetry was looked for, except any that an order of spins or orbitals brings, so the crystal may be unstable against one.", "The values with spin–orbit coupling rest on a further run, with no atom moved. All the others leave it out. In our tests on four compounds of Pb, formation energies lay 0.12 eV per atom below measured enthalpies on average without the coupling, and 0.03 below with it.", "The hull is built from a list of measured and predicted phases of these elements, in the same method. Most of those were relaxed by a learned potential and then loosely by DFT, which in a few left the potential's cell as it was.", "In our tests the cohesive energies of 22 transition metals missed by 0.4 eV per atom on average, and a compound carries its elements' errors in proportion.", "Without spin–orbit coupling, which lowers free atoms of Tl, Pb, Bi and Po, the cohesive energy is too high.", "A label such as Bi1 counts that element's sites, in the structure's order.", "Our list of phases has no other structure of this formula, so none was compared.", "In our tests on compounds of Rh, Ir, Pd, Pt or Au with oxygen or a halogen, the gap in r²SCAN was typically 30 to 50% narrower than HSE06's, which may itself be too wide."], "values": {"formation_energy_eV_per_atom": -1.43, "energy_above_hull_meV_per_atom": 58, "cohesive_energy_eV_per_atom": 4.21, "band_gap_eV": 1.37, "gap_is_direct": false, "least_direct_gap_eV": 1.54, "density_g_per_cm3": 7.81, "volume_Å3_per_atom": 14.05, "magnetic_order": "none", "formation_energy_with_spin_orbit_eV_per_atom": -1.341, "band_gap_with_spin_orbit_eV": 1.31, "least_direct_gap_with_spin_orbit_eV": 1.48, "dimensions_of_bonding": 3, "is_polar": true, "nearest_neighbours_Å": {"Pd–O": 1.97, "Ca–O": 2.22, "Bi–O": 2.32}, "neighbours": {"Ca": "6 O (3 at 2.22 and 3 at 2.36 Å) [CaO₆ octahedron, angles 79 to 103°]", "Bi1": "6 O (3 at 2.32 and 3 at 2.47 Å)", "Bi2": "6 O (3 at 2.35 and 3 at 2.49 Å)", "Pd": "6 O (3 at 1.97 and 3 at 2.06 Å) [PdO₆ octahedron, angles 84 to 97°]", "O1": "1 Pd at 2.06 Å, 2 Bi at 2.32 and 2.49 Å and 1 Ca at 2.36 Å", "O2": "1 Pd at 1.97 Å, 1 Ca at 2.22 Å and 2 Bi at 2.35 and 2.47 Å"}, "shortest_distances_of_other_pairs_Å": {"Bi–Pd": 3.04, "Ca–Bi": 3.17}, "lowest_mixture_of_other_formulas": [{"formula": "Bi2O3", "space_group": "P2_1/c", "share_of_atoms": 0.5, "formation_energy_eV_per_atom": -1.284, "structure_is_from": "the Materials Project"}, {"formula": "CaPdO3", "space_group": "P2_1/m", "share_of_atoms": 0.5, "formation_energy_eV_per_atom": -1.692, "structure_is_by_analogy": true}], "energy_above_that_mixture_meV_per_atom": 58}, "structure": {"cell": {"a": 5.8, "c": 14.47}, "sites": [["Ca", "3a", 0, 0, 0], ["Bi", "3a", 0, 0, 0.2189], ["Bi", "3a", 0, 0, 0.7254], ["Pd", "3a", 0, 0, 0.5151], ["O", "9b", 0.0062, 0.4121, 0.7779], ["O", "9b", 0.0457, 0.7636, 0.602]], "relaxed_in": "r²SCAN", "before_relaxation": {"source": "a calculated one from the Alexandria database", "space_group": "R3", "cell": {"a": 5.845, "c": 14.77}, "sites": [["Ca", "3a", 0, 0, 0], ["Bi", "3a", 0, 0, 0.2181], ["Bi", "3a", 0, 0, 0.7247], ["Pd", "3a", 0, 0, 0.515], ["O", "9b", 0.0056, 0.4044, 0.7774], ["O", "9b", 0.0374, 0.755, 0.6021]]}}, "notes_on_the_results": {"notes": ["Through its 6 O, Ca shares a face with 1 Bi, edges with 3 Bi, and corners with 3 Bi and 6 Pd. Through its 6 O, Bi1 shares a face with 1 Ca, edges with 3 Pd, and corners with 3 Ca and 6 Bi (Bi–O–Bi 115 to 121°). Through its 6 O, Bi2 shares a face with 1 Pd, edges with 3 Ca, and corners with 6 Bi (Bi–O–Bi 115 to 121°) and 3 Pd. Through its 6 O, Pd shares a face with 1 Bi, edges with 3 Bi, and corners with 6 Ca and 3 Bi.", "The formation energy is relative to fcc Ca, rhombohedral Bi, fcc Pd (ferromagnetic in r²SCAN, unlike the real metal; the moments lower that metal by about 10 meV per Pd atom) and O₂ molecules.", "No moments survive from a start with parallel spins.", "The band gap is indirect, from the zone-boundary point k = (0, 0, 1.5) to the zone-boundary point k = (0, 0.5, 1). The least direct gap lies at the zone-boundary point k = (0, 0.5, 1). Here k is in the reciprocal axes of the conventional cell."]}, "run_times": {"relaxation_and_ground_state": ["The learned potential PET-MAD, first guess at the structure, which DFT may not use (10 atoms): 14 s on 4 vCPUs (AMD EPYC).", "r²SCAN single point, 3 runs (10 atoms): from 6 s (50 k-points) to 17 s (320 k-points) on 4 vCPUs (AMD EPYC), summing to 35 s.", "r²SCAN relaxation (10 atoms, 4×4×4 k-mesh, 6 steps): 12 s on 4 vCPUs (AMD EPYC).", "r²SCAN single point with band energies, 3 runs (10 atoms, 4×4×4 k-mesh): from 8 s (bands at 15 k-points) to 14 s (bands at 81 k-points) on 4 vCPUs (AMD EPYC), summing to 32 s.", "r²SCAN+SOC single point with band energies (10 atoms, 50 k-points, bands at 10 k-points): 13 s on 4 vCPUs (AMD EPYC).", "Together these used 7.1 vCPU-minutes."]}}